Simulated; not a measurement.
{"formula": "VCr2Pd9", "space_group": "P4/mmm", "property": "plasma frequency and Fermi velocity", "method": {"name": "r²SCAN", "program": "The DFT code and BoltzTraP2 26.3.1", "known_error": "In our tests on 28 metals, its plasma frequencies missed the measured ones by 13% in the median and were mostly too high, most of all in the magnets Fe and FeSn, at 1.7 and 2.6 times the measured."}, "notes": ["BoltzTraP2 interpolated the bands from 1001 irreducible k-points. The sums over the Fermi surface are at 300 K, without spin–orbit coupling. The plasma frequency is Drude's, unscreened. All electrons are taken to have one mean free path λ, which isn't calculated. Correlations that make electrons heavier are left out.", "These are the figures of the magnetic order that is given, and can change much with that order.", "The remaining notes are on the crystal's structure and ground state.", "r²SCAN puts the magnetic metals Cr, Fe and Co too low in energy beside many of their compounds, so one that has been made can seem unstable, most of all where that element is among its competing phases.", "r²SCAN can give a metal moments that are too large, or that the real one lacks, and can choose the wrong order."], "caution": "The crystal's structure or ground state is in some doubt; see the notes after the results.", "structure": {"cell": {"a": 3.879, "c": 11.729}, "sites": [["V", "1a", 0, 0, 0], ["Cr", "2g", 0, 0, 0.3355], ["Pd", "1c", 0.5, 0.5, 0], ["Pd", "2e", 0, 0.5, 0.5], ["Pd", "2h", 0.5, 0.5, 0.3314], ["Pd", "4i", 0, 0.5, 0.1631]], "relaxed_in": "r²SCAN", "starting_structure": "a calculated one from the Alexandria database"}, "values": {"plasma_frequency_eV": 3.1, "rms_fermi_velocity_1e5_m_per_s": 2.31, "resistivity_times_mean_free_path_1e-16_ohm_m2": 13.3, "lowest_plasma_frequency_eV": 2.06, "highest_plasma_frequency_eV": 3.51, "resistivity_times_mean_free_path_along_best_axis_1e-16_ohm_m2": 10.8, "resistivity_times_mean_free_path_along_worst_axis_1e-16_ohm_m2": 24.1, "spin_polarisation_of_current_percent": 6}, "ground_state": {"method": "r²SCAN", "program": "dft", "energy_above_hull_meV_per_atom": 2, "magnetic_order": "ferrimagnetic"}, "notes_on_the_results": {"notes": ["The plasma frequency is 3.51 eV in the ab plane and 2.06 along c, with a root mean square of 3.10.", "The resistivity times λ is 10.8 × 10⁻¹⁶ Ω m² in the ab plane and 24.1 along c, with a harmonic mean of 13.3.", "The mean plasma frequency is 2.26 eV for the majority spin and 2.13 eV for the minority spin, which add in squares. In these sums the two spins have 0.63 and 0.39 states per eV and atom, with root-mean-square velocities of 2.14 and 2.56 × 10⁵ m/s. With one relaxation time, the current's spin polarisation is 6%, in favour of the majority spin.", "The remaining notes are on the crystal's structure and ground state.", "In its magnetic order, a distortion shifts atoms by up to 0.03 Å, which is averaged out in the structure that is given."]}, "run_times": {"this_property": ["r²SCAN single point with band energies, 20 runs (24 atoms, 294 k-points, spin-polarised): from 57 s (bands at 30 k-points) to 2.3 min (bands at 167 k-points) on 16 vCPUs (AMD EPYC), summing to 38 min.", "BoltzTraP2, band interpolation and Boltzmann transport, 5 runs (24 atoms): from 5 s (41 bands, 30 irreducible k-points) to 26 s (42 bands, 1,001 irreducible k-points) on 4 vCPUs (AMD EPYC), summing to 58 s.", "Together these used 10 vCPU-hours."]}}